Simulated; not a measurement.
{"formula": "MgGeTeO6", "space_group": "P-31c", "property": "point defect", "of": {"defect": "Mg on Ge's site"}, "method": {"name": "HSE06 supercell at one k-point, with the atoms held where r²SCAN left them after a search in PBEsol, and corrected for its size", "program": "VASP 6.6.1, with our DFT code for the band gap and the permittivities, and pydefect 0.10.1 for the correction", "known_error": "This sort of defect wasn't checked systematically, but donors' levels deeper than 0.1 eV were 0.3 eV from measured ones on average, and anion vacancies' 0.5 eV; it binds localised holes less deeply than our study in r²SCAN, by up to 2 eV in the widest gaps."}, "notes": ["Charges from +2 to −2 were calculated, in a supercell of 72 atoms whose images lie 9.9 Å apart. There, at one mean-value k-point, away from Γ, VASP relaxed 17 defect structures with PBEsol, and then, with r²SCAN, the best at each charge that the defect held. A relaxation stops, often at its first step in the second functional, once it is predicted to gain under 4 meV more in the first or 8 meV in the second, and that gain is counted. One that runs out of steps may have up to 50 meV left. The size correction (after Kumagai and Oba) uses a static permittivity of 7.8 to 10.6 by axis.", "VASP then ran HSE06 on four of the defect's structures and on the perfect cell, with the atoms held. Those are the states that were stable in r²SCAN or might become so, and the hybrid hasn't tested any other charge. The valence-band top is the perfect cell's highest level, moved by r²SCAN's step from its k-point to the true top, and the gap of 4.7 eV is HSE06's by our DFT code. These values leave out spin–orbit coupling, which hardly changes the ground state's gap.", "Each charge's spin was chosen at a k-point that splits degenerate levels, and in PBEsol unless another came close there, so a higher one may be the true one. Only the nearest neighbours are listed, so longer bonds may be left out.", "The remaining notes are on the crystal's structure and ground state.", "The gap in r²SCAN is typically 20 to 30% too narrow, by our tests."], "caution": "Some of these results are doubtful; see the notes after them.", "structure": {"cell": {"a": 4.969, "c": 9.096}, "sites": [["Mg", "2b", 0, 0, 0], ["Ge", "2c", "1/3", "2/3", 0.25], ["Te", "2d", "2/3", "1/3", 0.25], ["O", "12i", 0.0045, 0.359, 0.1354]], "relaxed_in": "r²SCAN", "starting_structure": "a calculated one from the Alexandria database"}, "values": {"host_band_gap_eV": 4.73, "stable_charges": null, "transition_levels": [{"charges": "+1/-1", "above_valence_band_eV": null, "below_conduction_band_eV": null}, {"charges": "-1/-2", "above_valence_band_eV": 1.84, "below_conduction_band_eV": 2.88}]}, "ground_state": {"method": "r²SCAN", "program": "our DFT code", "energy_above_hull_meV_per_atom": 0, "magnetic_order": "none"}, "notes_on_the_results": {"notes": ["The study in r²SCAN has these doubts. At a charge of +1, but for the move of the valence-band top to HSE06's, holes are bound hardly more deeply than in the perfect crystal, if at all, and may lie on the host. So that charge isn't counted. By this method a hole also traps itself in the perfect crystal, by 0.76 eV, so no more than the rest of its depth binds it to the defect. Whether a charge more positive than 0 is stable isn't known, since that turns on an energy that this method can't give. The hybrid ran only on its structures, so a level beside a charge of +1 isn't settled here either.", "As the Fermi level rises through the gap, the defect's charge seems to go from +1 to −1, then −2. (+1/−1) isn't settled: at a charge of 0, a further hole may well be held like the one before it, but this method can't show by how much. Whatever that state's energy, the charges +1 and −1 cross 0.80 eV above the valence-band top and 3.93 eV below the conduction-band bottom, so the acceptor level is at least that deep. The charge of +1 may not be stable at all, since the state at a charge of 0 may lie lower. (−1/−2) lies 1.84 eV above the valence-band top and 2.88 eV below the conduction-band bottom.", "Counting from the valence-band top, the study from r²SCAN's energies, in the same gap, has (+1/−1) unsettled at 1.08 eV; (−1/−2) at 2.44 eV. That study's energy at a charge of −1 isn't plain r²SCAN's, whose self-interaction tends to spread a carrier. The trapped hole's energy is taken from its orbital, as calculated in the same structure without that carrier. Not all of that study's levels are settled.", "At a charge of −2, it has 6 O at 2.01 Å, where Ge had 6 O at 1.90 Å. At a charge of −1, with one unpaired electron and 76% of the atoms' spin on one O, it has 6 O at 1.98 to 2.09 Å, where Ge had 6 O at 1.90 Å. At a charge of +1, with three unpaired electrons and 82% of the atoms' spin on six O, it has 6 O at 2.00 Å, where Ge had 6 O at 1.90 Å.", "At a charge of +1, HSE06 leaves a force of 0.9 eV/Å, net of any in the perfect cell, on an atom, so that state might gain up to some tenths of an eV by relaxing. With self-interaction taken out, the study in r²SCAN traps a hole 2.44 eV from the valence-band top, at a charge of −1. Methods can differ by half an eV or more on such a carrier, even on one structure.", "HSE06 often makes so wide a gap too narrow, by a few tenths of an eV or, in the widest, by over 2 eV, so levels may lie further from one edge or both than is given, and one just inside the true gap may be missed."]}, "run_times": {"this_property": ["Our DFT code, r²SCAN single point (18 atoms, 75 k-points): 8 s on 4 vCPUs (Intel Xeon Platinum 8488C).", "Our DFT code, HSE06 single point with band energies (18 atoms, 32 k-points, bands at 3 k-points): 45 s on 16 vCPUs (Intel Xeon Platinum 8488C).", "Our DFT code, r²SCAN single point with band energies (18 atoms, 144 k-points, bands at 4 k-points): 15 s on 4 vCPUs (Intel Xeon 6975P-C).", "Our DFT code, r²SCAN DFPT Γ-point phonons, permittivity and Born charges with their ground state (18 atoms, 75 k-points, further k-points of its own for the field's response): 29 s on 16 vCPUs (AMD EPYC).", "pydefect, finite-size charge corrections, 28 runs: 2 to 3 s each on 4 vCPUs, summing to 63 s.", "Its runs, timed or not, include those on the perfect crystal, and the semilocal search for the defect's structures."]}}